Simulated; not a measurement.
{"formula": "TaO", "space_group": "Pm-3m", "property": "relaxed structure and formation energy", "method": {"name": "r²SCAN", "program": "dft", "known_error": "On oxides and halides in our tests, it missed measured formation enthalpies by 0.07 eV per atom and volumes by 1% on average. Its competing phases and elements may have used any of our builds. Put on one zero, their energies agreed within 0.13 meV per atom in nine of ten, but about one magnetic run in fifty ended in another state."}, "notes": ["A learned potential took the relaxation's first steps, and DFT finished it. No distortion of lower symmetry was looked for, except any that an order of spins or orbitals brings, so the crystal may be unstable against one.", "The values with spin–orbit coupling rest on a further run, with no atom moved. All the others leave it out.", "The hull is built from a list of measured and predicted phases of these elements, in the same method. Most of those were relaxed by a learned potential and then loosely by DFT, which in a few left the potential's cell as it was.", "In our tests the cohesive energies of 22 transition metals missed by 0.4 eV per atom on average, and a compound carries its elements' errors in proportion.", "The states at the Fermi level are averaged over about 0.1 eV.", "The formation energy is relative to bcc Ta and O₂ molecules."], "structure": {"cell": {"a": 4.208}, "sites": [["Ta", "3c", 0, 0.5, 0.5], ["O", "3d", 0.5, 0, 0]], "relaxed_in": "r²SCAN", "before_relaxation": {"source": "a calculated one from the Alexandria database", "space_group": "Pm-3m", "cell": {"a": 4.239}, "sites": [["Ta", "3c", 0, 0.5, 0.5], ["O", "3d", 0.5, 0, 0]]}}, "values": {"formation_energy_eV_per_atom": -2.163, "energy_above_hull_meV_per_atom": 23, "cohesive_energy_eV_per_atom": 7.56, "band_gap_eV": 0.0, "states_at_fermi_level_per_eV_per_atom": 0.27, "unenhanced_sommerfeld_coefficient_mJ_per_K2_per_mol_of_atoms": 0.63, "density_g_per_cm3": 13.17, "volume_Å3_per_atom": 12.42, "magnetic_order": "none", "formation_energy_with_spin_orbit_eV_per_atom": -2.155, "band_gap_with_spin_orbit_eV": 0.0, "states_at_fermi_level_with_spin_orbit_per_eV_per_atom": 0.27, "dimensions_of_bonding": 3, "is_polar": false, "nearest_neighbours_Å": {"Ta–O": 2.1}, "neighbours": {"Ta": "4 O at 2.10 Å and 8 Ta at 2.98 Å", "O": "4 Ta at 2.10 Å"}, "lowest_mixture_of_other_formulas": [{"formula": "Ta4O5", "space_group": "P4_2/nmc", "share_of_atoms": 0.9, "formation_energy_eV_per_atom": -2.428, "structure_is_by_analogy": true}, {"formula": "Ta", "space_group": "P-42_1m", "share_of_atoms": 0.1, "formation_energy_eV_per_atom": -0.01, "lies_below_the_elements_reference": true, "structure_is_from": "the Materials Project"}], "energy_above_that_mixture_meV_per_atom": 23}, "measured": ["Measured on TaO (Fm-3m): volume 10.81 Å³/atom (diffraction)."], "notes_on_the_results": {"notes": ["Through its 4 O, Ta shares corners with 12 Ta (Ta–O–Ta 90 to 180°).", "Learned potentials relaxed some other structures of this formula and put them higher, and DFT didn't calculate them. The nearest is in space group Fm-3m, and is estimated to lie about 1185 meV per atom higher.", "The relaxed crystal is itself among the listed phases, one built by analogy with a form of NbO.", "No lower state came from starting with parallel or opposed spins."]}, "run_times": {"relaxation_and_ground_state": ["The learned potential PET-MAD, first guess at the structure, which DFT may not use (6 atoms): 9 s on 4 vCPUs (Intel Xeon).", "r²SCAN single point, 9 runs: from 3 s (6 atoms, 256 k-points, light settings) to 10 s (12 atoms, 128 k-points, spin-polarised, light settings) on 4 vCPUs, summing to 56 s.", "r²SCAN relaxation (6 atoms, 500 k-points, 5 steps): 5 s on 4 vCPUs (AMD EPYC).", "r²SCAN single point with band energies (6 atoms, 686 k-points, bands at 118 k-points): 5 s on 4 vCPUs (AMD EPYC).", "r²SCAN single point with density of states (6 atoms, 256 k-points, 2,048-point k-mesh for the density of states): 6 s on 4 vCPUs (AMD EPYC).", "r²SCAN+SOC single point with density of states (6 atoms, 256 k-points, 2,048-point k-mesh for the density of states): 6 s on 16 vCPUs (AMD EPYC).", "Together these used 7.0 vCPU-minutes."]}}